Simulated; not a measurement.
{"formula": "Cs3Rb3BaI8", "space_group": "R-3m", "property": "Bader charges", "method": {"name": "r²SCAN+rVV10, with Bader's analysis of the density", "program": "our DFT code", "known_error": "In our tests on over 100 crystals, our DFT code's and VASP's mean charges of an element differed by 0.01 e in the median, and by about 0.3 e at most, in perchlorates, where our DFT code's match a calculation with all the electrons."}, "notes": ["A Bader charge is not an oxidation state: in a salt it's usually smaller, and in an alloy it also counts how the atoms share the space.", "Our own script averages the atoms' charges, and gives any maximum of the density on a bond between two like atoms of a non-metal or metalloid to those atoms.", "The values leave out spin–orbit coupling.", "The remaining notes are on the crystal's structure and ground state.", "The gap of a halide in r²SCAN+rVV10 is typically 25 to 35% too narrow, by our tests.", "With spin–orbit coupling a gap in r²SCAN+rVV10 is usually too narrow, so it needn't be nearer the real one than the gap without."], "values": {"mean_charges_e": {"Cs": 0.82, "Rb": 0.83, "Ba": 1.5, "I": -0.81}, "mean_basin_volumes_Å3": {"Cs": 41.7, "Rb": 31.0, "Ba": 29.6, "I": 62.2}}, "structure": {"cell": {"a": 10.426, "c": 26.557}, "sites": [["Cs", "9d", 0.5, 0, 0.5], ["Rb", "9e", 0.5, 0, 0], ["Ba", "3a", 0, 0, 0], ["I", "6c", 0, 0, 0.2551], ["I", "18h", 0.157, 0.843, 0.0738]], "relaxed_in": "r²SCAN+rVV10", "starting_structure": "a calculated one from the Alexandria database"}, "ground_state": {"method": "r²SCAN+rVV10", "program": "our DFT code", "energy_above_hull_meV_per_atom": 45, "magnetic_order": "none"}, "notes_on_the_results": {"notes": ["The basins leave out 11% of the cell, where the density is under 0.001 electrons per bohr³."]}, "run_times": {"this_property": ["Our DFT code, r²SCAN+rVV10 single point with Bader charges (15 atoms, 4×4×4 k-mesh): 30 s on 16 vCPUs (Intel Xeon)."]}}